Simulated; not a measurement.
{"formula": "TaRu2Au", "space_group": "P4/mmm", "property": "electric field gradients and quadrupole couplings", "method": {"name": "r²SCAN", "program": "dft", "known_error": "These runs use's own PAW data, which differ from the ground state's."}, "notes": ["The gradients are for atoms at rest. Vzz is the tensor's principal value of largest size. A coupling is the size of eQVzz/h, for the isotope's tabulated quadrupole moment Q (Stone, IAEA, INDC(NDS)-0833, 2021).", "Spin–orbit coupling is left out, which can move the gradients at and beside Ta and Au. In our tests it moved some heavy elements' by next to nothing, and Bi's in Bi₂Se₃ by over half."], "caution": "Some of these results are doubtful; see the notes after them.", "values": {"sites": {"Ta": {"Vzz_1e21_V_per_m2": -4.4, "asymmetry": 0.0, "isotope": "181Ta", "quadrupole_coupling_size_MHz": 337, "highest_NQR_line_MHz": 72.2}, "Ru": {"Vzz_1e21_V_per_m2": 3.92, "asymmetry": 0.17, "isotope": "101Ru", "quadrupole_coupling_size_MHz": 43.6, "highest_NQR_line_MHz": 13.0}, "Au": {"Vzz_1e21_V_per_m2": -0.58, "asymmetry": 0.0, "Vzz_axis": "along c", "isotope": "197Au", "quadrupole_coupling_size_MHz": 7.67, "highest_NQR_line_MHz": 3.84}}}, "structure": {"cell": {"a": 4.02, "c": 3.746}, "sites": [["Ta", "1a", 0, 0, 0], ["Ru", "2e", 0, 0.5, 0.5], ["Au", "1c", 0.5, 0.5, 0]], "relaxed_in": "r²SCAN", "starting_structure": "a calculated one from the Alexandria database"}, "ground_state": {"method": "r²SCAN", "program": "dft", "energy_above_hull_meV_per_atom": 78, "magnetic_order": "none"}, "notes_on_the_results": {"notes": ["At Au, a coarser mesh of k-points changes the gradient by 6%.", "By Löwdin's projections in the DFT code, Au's d orbitals hold 9.40 electrons, and dxy + dx²−y² − (dxz + dyz)/2 − dz² is −0.02, with z along the axis of Vzz. These counts move charge from anions to cations, so they compare only between sites with like neighbours, and to about 0.03 electron. A positive imbalance makes Vzz more positive, but uneven p orbitals, which aren't counted, often outweigh it.", "The gradient at Au is less sure than the known error says. Those of linear gold(I) were 11 to 38% too small, and those of square-planar gold(III) up to 1.9 mm/s off, most of all where the measured one is near zero.", "At Ta and Ru, a coarser mesh of k-points may change the gradient by up to a quarter, or by 0.04 × 10²¹ V/m² where it is small."]}, "run_times": {"this_property": ["r²SCAN single point with electric field gradients (4 atoms, 16,464 k-points): 1.8 min on 4 vCPUs (Intel Xeon).", "r²SCAN single point with electric field gradients on a coarser k-mesh as a check (4 atoms, 6,400 k-points): 54 s on 4 vCPUs (Intel Xeon).", "r²SCAN single point (4 atoms, 3,528 k-points): 18 s on 4 vCPUs (AMD EPYC).", "Together these used 12 vCPU-minutes."]}}